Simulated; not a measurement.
{"formula": "Ca2ZnAsP", "space_group": "Cmc2_1", "property": "Raman spectrum", "method": {"name": "harmonic modes at Γ, from force constants, Born charges and Raman tensors by perturbation theory in r²SCAN, with Placzek's formula for a powder's areas at 532 nm and 300 K, off resonance", "program": "The DFT code, with our own scripts for the modes, their symmetries and their areas", "known_error": "In our tests on 40 insulators, half of 110 measured Raman lines were met within 1.4%, and nine in ten within 7%; the line of largest area was the one that is measured strongest in 8 of 10 crystals (whose spectra we took from memory), and no efficiency was set against a measured one."}, "notes": ["Strongest means of largest area. Widths aren't calculated, and a narrow line may stand taller.", "Only a few kinds of bond are examined in naming a mode's motion, so it may also stretch others.", "Stability away from Γ wasn't calculated.", "The remaining notes are on the crystal's structure and ground state.", "The gap in r²SCAN is typically 20 to 30% too narrow, by our tests."], "caution": "Some of these results are doubtful; see the notes after them.", "values": {"lines_allowed_by_symmetry": 27, "strongest_line_cm-1": 176, "strongest_line_percent_of_area": 19, "strongest_line_efficiency_1e-9_per_cm_per_sr": 580, "total_efficiency_1e-9_per_cm_per_sr": 3100, "lines": [{"frequency_cm-1": 92, "symmetry": "A1", "area_percent_of_strongest": 13, "kinetic_energy_and_motion": "Zn 46%, As 30%, Ca 15%"}, {"frequency_cm-1": 96, "symmetry": "B2", "area_percent_of_strongest": 2, "kinetic_energy_and_motion": "Zn 76%"}, {"frequency_cm-1": 107, "symmetry": "A1", "area_percent_of_strongest": 36, "kinetic_energy_and_motion": "Zn 49%, Ca 31%"}, {"frequency_cm-1": 109, "symmetry": "A2", "area_percent_of_strongest": 39, "kinetic_energy_and_motion": "Zn 49%, Ca 24%, P 19%"}, {"frequency_cm-1": 121, "symmetry": "A1", "area_percent_of_strongest": 33, "kinetic_energy_and_motion": "Zn 37%, Ca 36%, As 22%"}, {"frequency_cm-1": 130, "symmetry": "A2", "area_percent_of_strongest": 8, "kinetic_energy_and_motion": "As 40%, Ca 30%, Zn 28%"}, {"frequency_cm-1": 132, "symmetry": "B1", "area_percent_of_strongest": 5, "kinetic_energy_and_motion": "As 39%, Ca 32%, Zn 19%"}, {"frequency_cm-1": 141, "symmetry": "B2", "area_percent_of_strongest": 11, "kinetic_energy_and_motion": "Ca 49%, Zn 34%"}, {"frequency_cm-1": 142, "symmetry": "A1", "area_percent_of_strongest": 57, "kinetic_energy_and_motion": "Ca 67%, As 23%"}, {"frequency_cm-1": 144, "symmetry": "B1", "area_percent_of_strongest": 8, "kinetic_energy_and_motion": "Ca 62%, Zn 35%"}, {"frequency_cm-1": 153, "symmetry": "B2", "area_percent_of_strongest": "<1", "kinetic_energy_and_motion": "As 32%, Zn 26%, Ca 26%"}, {"frequency_cm-1": 164, "symmetry": "A2", "area_percent_of_strongest": 17, "kinetic_energy_and_motion": "As 51%, Ca 45%"}, {"frequency_cm-1": 169, "symmetry": "B2", "area_percent_of_strongest": 11, "kinetic_energy_and_motion": "Ca 52%, As 47%"}, {"frequency_cm-1": 176, "symmetry": "A1", "area_percent_of_strongest": 100, "kinetic_energy_and_motion": "As 48%, Ca 37%"}, {"frequency_cm-1": 184, "symmetry": "A2", "area_percent_of_strongest": "<1", "kinetic_energy_and_motion": "Ca 97%"}, {"frequency_cm-1": 185, "symmetry": "B2", "area_percent_of_strongest": 9, "kinetic_energy_and_motion": "As 59%, Ca 17%, Zn 17%"}, {"frequency_cm-1": 196, "symmetry": "A1", "area_percent_of_strongest": 46, "kinetic_energy_and_motion": "Ca 68%, Zn 19%"}, {"frequency_cm-1": 204, "symmetry": "A1", "area_percent_of_strongest": 45, "kinetic_energy_and_motion": "Ca 72%, As 26%"}, {"frequency_cm-1": 216, "symmetry": "B1", "area_percent_of_strongest": 8, "kinetic_energy_and_motion": "Ca 69%, As 28%"}, {"frequency_cm-1": 225, "symmetry": "B2", "area_percent_of_strongest": 16, "kinetic_energy_and_motion": "Ca 85%"}, {"frequency_cm-1": 244, "symmetry": "B2", "area_percent_of_strongest": 2, "kinetic_energy_and_motion": "P 51%, Ca 40%"}, {"frequency_cm-1": 246, "symmetry": "A1", "area_percent_of_strongest": 3, "kinetic_energy_and_motion": "P 73%, Ca 23%"}, {"frequency_cm-1": 260, "symmetry": "B2", "area_percent_of_strongest": "<1", "kinetic_energy_and_motion": "P 53%, Ca 41%"}, {"frequency_cm-1": 275, "symmetry": "B2", "area_percent_of_strongest": 2, "kinetic_energy_and_motion": "Ca 49%, P 47%"}, {"frequency_cm-1": 280, "symmetry": "B1", "area_percent_of_strongest": 3, "kinetic_energy_and_motion": "P 77%, Zn 18%; stretches Zn–P"}, {"frequency_cm-1": 281, "symmetry": "A2", "area_percent_of_strongest": 5, "kinetic_energy_and_motion": "P 78%, Zn 18%; stretches Zn–P"}, {"frequency_cm-1": 286, "symmetry": "A1", "area_percent_of_strongest": 49, "kinetic_energy_and_motion": "P 71%, Ca 19%"}], "optical_modes_by_where_symmetry_allows_them": {"Raman": "5A2", "Raman and infrared": "9A1 + 4B1 + 9B2"}, "mean_electronic_permittivity": 8.79}, "structure": {"cell": {"a": 4.108, "b": 15.558, "c": 7.16}, "sites": [["Ca", "4a", 0, 0.0335, 0], ["Ca", "4a", 0, 0.2079, 0.3452], ["Zn", "4a", 0, 0.4044, 0.1561], ["As", "4a", 0, 0.4347, 0.7932], ["P", "4a", 0, 0.169, 0.7381]], "relaxed_in": "r²SCAN", "starting_structure": "a calculated one from the Open Quantum Materials Database"}, "ground_state": {"method": "r²SCAN", "program": "dft", "energy_above_hull_meV_per_atom": 0, "magnetic_order": "none"}, "notes_on_the_results": {"notes": ["In the vibration at 176 cm⁻¹, with the largest move of an atom taken as 0.1 Å, the first-order changes of length include −0.02 to +0.10 Å for Zn–As (2.64 to 2.69 Å long, and changing most at 2.69), −0.04 to −0.02 Å for Ca–P (2.82 to 2.91 Å long, and changing most at 2.82) and −0.08 to +0.06 Å for Ca–As (2.96 to 3.05 Å long, and changing most at 3.05).", "For the three strongest lines, the sites with at least 15% of the kinetic energy are: As (48%) and Ca1 (35%) in the A1 line at 176 cm⁻¹; Ca2 (48%), As (23%) and Ca1 (19%) in the A1 line at 142 cm⁻¹; P (71%) and Ca1 (19%) in the A1 line at 286 cm⁻¹. An element's sites are numbered in the structure's order.", "With a least direct gap of only 1.45 eV in r²SCAN, the Raman strengths are rough, and in our test a gap of 1.2 eV gave ZnO the wrong strongest line. They grow fast as a gap narrows, so any error in the gap shows in them, and a laser of 2.33 eV that is near the real gap, or above it, gives other strengths, by resonance.", "Polar modes are given at their transverse frequencies, with only the Raman area that is scattered within about 15 cm⁻¹ of those. Their longitudinal and oblique waves scatter at other frequencies, up to 331 cm⁻¹, and are left out of the lines, the total and the shares."]}, "run_times": {"this_property": ["r²SCAN DFPT Γ-point phonons, permittivity and Born charges with their ground state (10 atoms, 144 k-points, further k-points of its own for the field's response): 68 s on 16 vCPUs (AMD EPYC).", "r²SCAN DFPT Raman tensors and χ⁽²⁾ with their ground state (10 atoms, 48 k-points, 384-point k-mesh for the density and further k-points of its own for the field's response): 7.4 min on 16 vCPUs (AMD EPYC).", "Together these used 2.3 vCPU-hours."]}}